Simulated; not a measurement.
{"formula": "NaGdGe2O6", "space_group": "C2/c", "property": "refractive index and optical absorption", "method": {"name": "r²SCAN by independent particles, moved to HSE06's gap, without excitons, local fields, phonons or spin–orbit coupling", "program": "dft", "known_error": "We have no test on magnets, and in our tests on 54 other crystals with direct gaps over 1.2 eV, it missed the refractive index measured below the gap by 3% on average."}, "notes": ["In a magnet one shift for all transitions is crude, and those within an ion's own shell, which colour many such crystals, are missing. r²SCAN misplaces the f levels of Gd, so the transitions from or to them are unreliable.", "The remaining notes are on the crystal's structure and ground state.", "The gap in r²SCAN is typically 20 to 30% too narrow, by our tests.", "r²SCAN can choose the wrong magnetic order, or give one to a crystal that really has none."], "structure": {"cell": {"a": 10.56, "b": 9.745, "c": 5.656, "beta": 106.64}, "sites": [["Na", "4e", 0, 0.1829, 0.25], ["Gd", "4e", 0, 0.6116, 0.25], ["Ge", "8f", 0.2085, 0.086, 0.7407], ["O", "8f", 0.1197, 0.4207, 0.1547], ["O", "8f", 0.1375, 0.2435, 0.6558], ["O", "8f", 0.1429, 0.0204, 0.9765]], "relaxed_in": "r²SCAN", "starting_structure": "a calculated one from the Open Quantum Materials Database"}, "values": {"refractive_index_at_long_wavelengths": 1.73, "electronic_permittivity": 3.0, "refractive_index_at_589_nm": 1.75, "refractive_index_at_589_nm_by_polarisation": {"at 7° from c": 1.74, "along b": 1.76, "nearly perpendicular to the bc plane": 1.77}, "birefringence_at_long_wavelengths": 0.025, "birefringence_at_589_nm": 0.026, "abbe_number": 49, "onset_of_direct_absorption_at_1_per_μm_eV": 5.57, "onset_above_band_gap_eV": 0.21, "onset_of_direct_absorption_at_10_per_μm_eV": 6.5, "direct_absorption_at_589_nm_per_μm": 0, "efficiency_of_an_ideal_solar_cell_0.5_μm_thick_by_direct_absorption_percent": 0.0}, "ground_state": {"method": "r²SCAN", "program": "dft", "energy_above_hull_meV_per_atom": 20, "magnetic_order": "antiferromagnetic"}, "notes_on_the_results": {"notes": ["Every transition is moved up by 1.22 eV, which makes the least direct gap 5.36 eV, as in HSE06. That is also its band gap, to within 0.02 eV.", "The transition across r²SCAN's least direct gap, at Γ, is weak: its Kane energy 2|p|²/m is 0.76 eV, as a mean over polarisations. The first transition at that point whose mean Kane energy is 1 eV or more lies 0.45 eV higher.", "Some polarisation reaches 1 per μm at 5.39 eV, and at 5.77 eV all of them do, a spread of 0.38 eV. The first polarisation lies at 33° from c and the last at 35° from a, 76° apart.", "Up to 12 eV, the mean ε₂, smoothed by 0.1 eV, has a peak of 3.5 at 8.6 eV.", "The onsets share the error of HSE06's gap. In our tests on crystals other than halides to which it gave 4 to 6 eV, HSE06 missed 14 measured band gaps by 0.4 eV on average, nearly always too narrow, and 28 edges of absorption by as much, either way."]}, "run_times": {"this_property": ["HSE06 single point with band energies (20 atoms, 24 k-points, bands at 3 k-points, spin-polarised): 76 s on 16 vCPUs (Intel Xeon).", "r²SCAN single point with independent-particle optics (20 atoms, 144 k-points, 36-point k-mesh for the optics, 175 bands, k·p interpolation between the k-points, spin-polarised): 35 s on 16 vCPUs (AMD EPYC).", "r²SCAN single point with independent-particle optics (20 atoms, 144 k-points, 1 k-point for the optics, 59 empty bands, spin-polarised): 47 s on 16 vCPUs (AMD EPYC).", "Together these used 42 vCPU-minutes."]}}